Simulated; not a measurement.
{"material": "amorphous SiO₂/largely crystalline HfO₂ with an oxide layer of 50% In and 50% U", "family": "dipole layers between amorphous silica and largely crystalline hafnia", "design": {"dopant": "U", "codopant": "In", "share": 50}, "added_cations_1e14_per_cm2": {"In": 3.63, "U": 3.63}, "method": "Learned potentials made this structure. NEP89 quenched the two films, and PET-MAD relaxed them, and then, with every mass set to 25 u, melted the middle of the stack at 5000 K, held it at 3200 K for 4.5 ps, cooled it to 1400 K in 9 ps and then to 100 K, and relaxed it. r²SCAN at 500 eV (PAW, Γ point, dipole correction) then relaxed it for up to 12 steps, towards 0.12 eV/Å. Atoms tagged 0 stayed where the potentials put them, and those tagged 2 moved as one body. The undoped stacks' and crystalline oxides' values were calculated beforehand in the DFT code, with the same PAW files. A threshold shift is the vacuum step of a blank, which is the same stack with a layer of HfO₂, less this stack's.", "check_against_measurements": "This method missed its check: for six elements, differences between mean shifts were 0.32 V off, where 0.25 was allowed and predicting no change gives 0.44. That supports a large change's direction, and not its size. The other quantities are unchecked. No measured shift was compared for In. No measured shift was compared for U.", "limits": "There is no silicon channel, gate metal or fixed charge, and the layer was put at the interface by hand. The potentials have no explicit long-range electrostatics. PET-MAD's energies favour large dipoles more than r²SCAN's do, so it probably exaggerates differences between layers. The slab's free faces can set its gap. The melt's height is fixed by an assumed volume for each oxide, which the added thickness mostly repeats.", "note": "This is one small glass. Its step scatters from glass to glass by 0.6 to 1.2 V, depending on the layer, so only the mean of many is a prediction. A state's shares are as the DFT code divides it among the atoms, and another division would give other shares.", "zero_of_the_shifts": "The blank only adds HfO₂ to HfO₂, which should shift nothing, yet its vacuum step lies 0.26 ± 0.05 V from that of the stack with no layer, for an unknown cause. So the zero of these shifts is unsure by about that much, and those from the blank were mostly more negative than the measured ones. This layer's mean shift is negative from the blank and positive from the stack with no layer, so the calculation doesn't show which way it moves a threshold.", "threshold_shift_of_all_cells_V": {"mean": -0.14, "standard_error": 0.062, "cells": 125, "mean_from_the_stack_with_no_layer": 0.115}, "r2SCAN": {"vacuum_step_hafnia_less_silica_eV": -1.342, "slab_gap_eV": 1.603, "highest_filled_state_shares": {"O": 0.95, "Si": 0.0, "Hf": 0.03, "U": 0.0, "In": 0.02}, "lowest_empty_state_shares": {"O": 0.1, "Si": 0.0, "Hf": 0.0, "U": 0.89, "In": 0.0}, "threshold_shift_V": -0.285, "largest_force_left_eV_per_angstrom": 0.759, "dopants": {"In": {"effective_coordination_number": 4.99, "oxygen_bond_angstrom": 2.132, "share_of_its_oxygens_on_Si": 0.22, "share_of_its_oxygens_on_Hf": 0.44}, "U": {"effective_coordination_number": 4.54, "oxygen_bond_angstrom": 2.017, "share_of_its_oxygens_on_Si": 0.1, "share_of_its_oxygens_on_Hf": 0.5}}, "Si_O_Si_bridges": 45, "oxygens_on_one_Si": 6, "O_O_bonds": 0}, "structure_from_the_learned_potentials": {"cell_angstrom": [10.5, 10.5, 30.0], "elements": "O O O Si O Si Si Si O O O O O O Si O Si Si O O O O O O Si O Si O O Si Si Si O Si O O O Si Si O O O O O O O O Si O O O Si O Si O O O O O O Si O Si O Si O Si O Si O Si O O O O O O O Hf O O O O O O Hf Hf Hf O Hf O Hf O O Hf O O O O O O O O O O Hf O O Hf O O O O Hf O Hf Hf O O O O Hf O Hf O O Hf O O O Hf Hf O O Hf Hf Hf Hf O Hf Hf O O Hf O O O O U O In U In O In O O O O O U In U O O O O O O O", "tags": "10100011111111100111100011000101010111110011101110101110000000100111000011211211212212221111122212121121122211221111222221211221111121222221222111111111111111111111111111", "positions_angstrom": [[3.743, 7.768, 10.891], [4.009, 0.845, 5.884], [1.53, 2.026, 12.292], [4.506, 9.771, 5.999], [3.148, 3.468, 6.351], [2.521, 4.906, 6.948], [3.497, 4.876, 9.891], [9.142, 2.959, 9.406], [5.626, 10.443, 12.434], [8.54, 5.731, 15.377], [10.486, 0.055, 11.497], [9.406, 8.629, 13.049], [2.26, 5.602, 10.618], [4.332, 9.476, 15.179], [5.577, 1.566, 12.22], [4.399, 2.02, 8.244], [7.486, 9.611, 6.19], [4.134, 1.946, 9.866], [4.154, 1.958, 12.923], [3.249, 0.83, 10.714], [7.891, 10.08, 11.462], [7.993, 0.663, 6.049], [10.472, 0.589, 6.434], [8.596, 8.468, 5.776], [6.403, 9.498, 11.37], [6.222, 7.867, 11.496], [9.773, 7.464, 6.332], [3.448, 8.718, 5.288], [9.188, 4.302, 8.461], [2.858, 1.103, 12.322], [3.411, 1.947, 6.947], [9.321, 4.704, 14.377], [0.634, 7.739, 5.442], [0.118, 1.664, 11.608], [2.069, 1.305, 7.605], [2.578, 10.345, 13.298], [1.689, 7.202, 12.52], [9.348, 9.399, 11.684], [1.379, 6.459, 13.947], [8.07, 3.265, 10.6], [2.666, 6.396, 6.24], [0.243, 10.16, 8.829], [9.448, 8.419, 10.377], [3.371, 3.326, 10.21], [0.217, 5.334, 13.834], [9.349, 5.873, 6.259], [5.798, 9.85, 9.899], [2.235, 7.172, 11.011], [1.411, 7.982, 9.894], [8.902, 1.745, 8.327], [5.56, 1.952, 10.637], [9.834, 4.478, 6.973], [4.912, 5.498, 10.474], [8.143, 3.09, 12.231], [10.492, 2.492, 10.2], [1.863, 9.152, 7.128], [10.144, 7.732, 7.909], [6.03, 9.548, 5.418], [9.42, 3.087, 6.168], [0.948, 4.583, 7.122], [9.185, 1.55, 6.727], [3.348, 5.159, 8.305], [5.17, 7.105, 10.48], [7.209, 9.273, 7.753], [2.166, 7.961, 6.014], [6.802, 2.393, 12.845], [0.062, 8.572, 9.235], [8.375, 4.453, 13.061], [1.078, 0.036, 7.489], [4.611, 9.432, 7.597], [5.838, 8.989, 8.551], [5.655, 7.423, 8.94], [0.489, 6.257, 19.118], [8.38, 0.896, 20.977], [1.674, 4.399, 24.66], [2.98, 2.696, 18.805], [2.785, 2.62, 15.458], [4.113, 0.89, 24.71], [9.702, 0.821, 19.375], [8.005, 1.971, 18.807], [1.709, 2.653, 22.703], [5.537, 2.707, 19.127], [1.673, 0.899, 24.656], [6.926, 7.894, 24.661], [0.596, 0.933, 21.021], [5.551, 4.393, 23.187], [0.302, 4.396, 23.184], [8.219, 6.142, 24.284], [3.047, 4.45, 20.701], [7.073, 2.56, 20.57], [5.744, 6.044, 19.203], [1.939, 6.243, 20.565], [5.891, 7.798, 17.414], [4.116, 4.392, 24.711], [5.55, 0.892, 23.188], [9.363, 0.895, 24.712], [3.343, 9.594, 18.969], [1.711, 9.644, 22.702], [8.512, 9.688, 19.036], [9.366, 4.394, 24.71], [8.324, 4.312, 20.535], [0.584, 7.928, 21.037], [9.682, 2.647, 22.894], [7.562, 0.633, 16.001], [8.338, 7.873, 20.784], [8.217, 9.642, 24.286], [9.687, 9.647, 22.897], [4.434, 2.642, 22.897], [7.206, 9.68, 20.606], [3.234, 6.284, 18.829], [6.961, 6.145, 22.701], [9.685, 6.145, 22.891], [3.127, 7.894, 20.763], [4.461, 4.475, 19.245], [5.817, 7.914, 20.958], [9.813, 4.611, 19.229], [8.216, 2.644, 24.287], [4.435, 9.641, 22.894], [6.962, 9.639, 22.703], [6.925, 4.396, 24.657], [1.675, 7.893, 24.654], [7.777, 6.851, 16.818], [1.712, 6.141, 22.698], [9.738, 8.005, 19.246], [0.55, 4.43, 21.029], [4.436, 6.142, 22.894], [0.3, 0.898, 23.187], [5.806, 0.903, 21.018], [3.1, 0.946, 20.682], [5.828, 4.354, 21.061], [1.93, 9.593, 20.579], [1.82, 2.725, 20.601], [9.367, 7.892, 24.707], [0.349, 2.732, 19.153], [0.302, 7.893, 23.182], [5.554, 7.891, 23.187], [2.966, 6.141, 24.283], [2.965, 2.644, 24.285], [4.115, 7.891, 24.711], [7.18, 6.11, 20.591], [2.967, 9.641, 24.285], [6.959, 2.642, 22.704], [6.922, 0.893, 24.657], [4.688, 7.886, 19.209], [4.986, 0.992, 17.093], [9.433, 7.888, 17.18], [8.922, 4.021, 17.53], [5.804, 9.756, 19.086], [1.453, 2.495, 16.974], [2.155, 0.758, 17.177], [6.109, 9.61, 16.295], [4.372, 0.889, 19.027], [4.705, 2.915, 15.962], [0.87, 7.666, 14.892], [9.549, 8.691, 15.06], [2.712, 5.892, 14.666], [6.647, 3.318, 15.88], [0.532, 9.656, 19.131], [8.387, 6.273, 18.832], [7.537, 8.337, 15.459], [8.268, 2.361, 16.617], [2.794, 6.021, 16.704], [2.407, 9.505, 15.277], [0.608, 10.152, 15.307], [2.657, 8.16, 16.732], [9.601, 3.267, 15.125], [1.255, 4.399, 17.095], [9.993, 1.345, 17.261], [9.391, 2.119, 12.55], [4.282, 4.549, 17.177]]}, "structure_after_r2SCAN": {"cell_angstrom": [10.5, 10.5, 30.0], "elements": "O O O Si O Si Si Si O O O O O O Si O Si Si O O O O O O Si O Si O O Si Si Si O Si O O O Si Si O O O O O O O O Si O O O Si O Si O O O O O O Si O Si O Si O Si O Si O Si O O O O O O O Hf O O O O O O Hf Hf Hf O Hf O Hf O O Hf O O O O O O O O O O Hf O O Hf O O O O Hf O Hf Hf O O O O Hf O Hf O O Hf O O O Hf Hf O O Hf Hf Hf Hf O Hf Hf O O Hf O O O O U O In U In O In O O O O O U In U O O O O O O O", "tags": "10100011111111100111100011000101010111110011101110101110000000100111000011211211212212221111122212121121122211221111222221211221111121222221222111111111111111111111111111", "positions_angstrom": [[3.749, 7.813, 10.834], [4.009, 0.845, 5.884], [1.489, 2.173, 12.258], [4.506, 9.771, 5.999], [3.148, 3.468, 6.351], [2.521, 4.906, 6.948], [3.488, 4.911, 9.894], [9.113, 2.966, 9.378], [5.516, 10.469, 12.43], [8.49, 6.345, 14.85], [10.402, 0.186, 11.514], [9.646, 8.518, 12.93], [2.274, 5.658, 10.643], [4.032, 10.056, 15.306], [5.52, 1.591, 12.241], [4.399, 2.02, 8.244], [7.486, 9.611, 6.19], [4.109, 1.982, 9.855], [4.086, 2.038, 12.932], [3.195, 0.883, 10.7], [7.848, 10.053, 11.672], [7.993, 0.663, 6.049], [10.472, 0.589, 6.434], [8.596, 8.468, 5.776], [6.361, 9.504, 11.42], [6.192, 7.871, 11.526], [9.773, 7.464, 6.332], [3.448, 8.718, 5.288], [9.188, 4.302, 8.461], [2.78, 1.21, 12.273], [3.411, 1.947, 6.947], [9.12, 5.075, 14.052], [0.634, 7.739, 5.442], [0.067, 1.788, 11.607], [2.069, 1.305, 7.605], [2.421, 10.464, 13.242], [1.695, 7.389, 12.464], [9.358, 9.445, 11.677], [1.349, 6.457, 13.746], [7.975, 3.203, 10.519], [2.666, 6.396, 6.24], [0.243, 10.16, 8.829], [9.4, 8.526, 10.326], [3.354, 3.362, 10.211], [0.073, 5.481, 13.465], [9.349, 5.873, 6.259], [5.852, 9.85, 9.909], [2.238, 7.247, 10.959], [1.404, 8.004, 9.832], [8.902, 1.745, 8.327], [5.512, 1.972, 10.661], [9.834, 4.478, 6.973], [4.905, 5.513, 10.488], [8.05, 3.162, 12.144], [10.464, 2.574, 10.188], [1.863, 9.152, 7.128], [10.144, 7.732, 7.909], [6.03, 9.548, 5.418], [9.42, 3.087, 6.168], [0.948, 4.583, 7.122], [9.185, 1.55, 6.727], [3.348, 5.159, 8.305], [5.171, 7.119, 10.477], [7.209, 9.273, 7.753], [2.166, 7.961, 6.014], [6.774, 2.407, 12.839], [0.045, 8.59, 9.213], [8.159, 4.633, 12.798], [1.078, 0.036, 7.489], [4.611, 9.432, 7.597], [5.838, 8.989, 8.551], [5.655, 7.423, 8.94], [-0.452, 6.628, 18.897], [7.463, 1.366, 20.522], [0.783, 4.902, 24.31], [2.13, 3.244, 18.483], [1.972, 2.934, 15.089], [3.222, 1.393, 24.36], [8.844, 1.319, 19.005], [7.412, 2.868, 18.522], [0.818, 3.156, 22.354], [4.764, 3.203, 18.813], [0.782, 1.402, 24.307], [6.035, 8.397, 24.311], [-0.324, 1.462, 20.651], [4.66, 4.896, 22.837], [-0.588, 4.899, 22.835], [7.328, 6.646, 23.935], [2.156, 4.892, 20.474], [6.224, 3.097, 20.252], [4.736, 6.564, 18.988], [1.06, 6.674, 20.229], [5.557, 7.993, 17.177], [3.225, 4.895, 24.361], [4.66, 1.395, 22.838], [8.473, 1.398, 24.363], [2.458, 10.142, 18.612], [0.82, 10.147, 22.353], [7.623, 10.169, 18.573], [8.476, 4.897, 24.36], [7.401, 4.868, 20.334], [-0.268, 8.422, 20.698], [8.791, 3.15, 22.545], [6.59, 1.289, 15.907], [7.466, 8.443, 20.487], [7.326, 10.145, 23.936], [8.796, 10.15, 22.547], [3.543, 3.145, 22.547], [6.268, 10.15, 20.195], [2.28, 6.574, 18.523], [6.07, 6.648, 22.352], [8.794, 6.648, 22.542], [2.247, 8.359, 20.269], [3.585, 4.907, 19.003], [4.939, 8.5, 20.583], [8.818, 5.016, 18.958], [7.325, 3.147, 23.938], [3.545, 10.144, 22.545], [6.071, 10.142, 22.354], [6.035, 4.899, 24.308], [0.784, 8.396, 24.304], [7.275, 6.961, 16.546], [0.821, 6.644, 22.348], [8.91, 8.471, 19.007], [-0.382, 4.838, 20.698], [3.545, 6.645, 22.545], [-0.591, 1.401, 22.837], [4.912, 1.349, 20.601], [2.208, 1.447, 20.324], [4.924, 4.83, 20.737], [1.104, 10.088, 20.229], [0.936, 3.211, 20.258], [8.476, 8.395, 24.357], [-0.472, 3.237, 18.71], [-0.588, 8.396, 22.832], [4.663, 8.394, 22.838], [2.076, 6.644, 23.933], [2.075, 3.147, 23.936], [3.225, 8.394, 24.361], [6.238, 6.702, 20.278], [2.076, 10.144, 23.935], [6.068, 3.146, 22.355], [6.032, 1.396, 24.308], [3.747, 8.326, 18.634], [3.941, 1.809, 16.791], [8.909, 8.055, 16.993], [7.887, 4.936, 17.035], [4.954, 10.224, 18.471], [0.656, 2.984, 16.611], [1.29, 1.223, 16.932], [5.994, 9.837, 16.349], [3.507, 1.447, 18.626], [3.878, 3.639, 15.396], [0.929, 7.505, 14.985], [9.325, 8.374, 14.891], [2.621, 5.684, 14.404], [5.911, 3.904, 15.361], [-0.338, 10.149, 18.813], [7.52, 6.769, 18.641], [7.203, 8.596, 15.197], [7.454, 2.997, 16.263], [2.122, 6.369, 16.399], [2.193, 9.926, 15.296], [0.357, 10.037, 15.19], [2.751, 8.41, 16.73], [9.189, 3.724, 15.015], [0.528, 4.87, 16.662], [9.063, 1.852, 16.856], [9.373, 2.325, 12.557], [3.616, 4.972, 16.927]]}, "run_times": ["melt and quench of 2 cells with the learned potential PET-MAD, 64 runs (170 atoms): 2,720 to 5,560 s each on 4 vCPUs (AMD EPYC, Intel Xeon).", "r²SCAN relaxation, 128 runs (170 atoms): 458 to 3,159 s each on 16 vCPUs (AMD EPYC, Intel Xeon).", "HSE06 single point, 4 runs (170 atoms): 828 to 1,350 s each on 16 vCPUs (AMD EPYC, Intel Xeon)."]}